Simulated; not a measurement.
{"formula": "Bi6FeP2O14F2", "space_group": "C2/c", "property": "magnetic ground state among collinear orders", "method": {"name": "r²SCAN+U (U = 2.5 eV on Fe)", "program": "dft", "known_error": "On oxides and halides with a U in our tests, it told rightly whether a magnet has a net moment or is an antiferromagnet in 158 of 184, missed measured ordered moments by 0.3 μB on average, and gave an order to 10 of 11 that really have none. Its competing phases and elements may have used any of our builds. Put on one zero, their energies agreed within 0.13 meV per atom in nine of ten, but about one magnetic run in fifty ended in another state."}, "notes": ["The moments are spins alone, and a site's is that within a sphere whose radius is about 0.4 of its atom's shortest bond.", "A label such as O3 counts that element's sites, in the structure's order.", "The values with spin–orbit coupling rest on a further run, with no atom moved and the spins started along c. All the others leave it out.", "In our tests on oxides, the gap in r²SCAN with a U missed measured ones by 0.5 eV on average, and was about as often too wide as too narrow.", "With spin–orbit coupling a gap in r²SCAN+U is usually too narrow, so it needn't be nearer the real one than the gap without."], "caution": "Some of these results are doubtful; see the notes after them.", "structure": {"cell": {"a": 16.78, "b": 5.58, "c": 16.849, "beta": 108.42}, "sites": [["Bi", "8f", 0.064, 0.6046, 0.1697], ["Bi", "8f", 0.103, 0.0736, 0.324], ["Bi", "8f", 0.2035, 0.0599, 0.1698], ["Fe", "4a", 0, 0, 0], ["P", "8f", 0.1277, 0.4793, -0.0046], ["O", "4e", 0, 0.2949, 0.25], ["O", "4e", 0, 0.8135, 0.25], ["O", "8f", 0.0691, -0.0339, 0.1159], ["O", "8f", 0.0913, 0.2414, 0.9579], ["O", "8f", 0.0712, 0.3099, 0.4605], ["O", "8f", 0.1675, 0.1967, 0.7593], ["O", "8f", 0.1698, 0.295, 0.2548], ["O", "8f", 0.1658, 0.4771, 0.0906], ["F", "8f", 0.2069, 0.4822, 0.4636]], "relaxed_in": "r²SCAN+U (U = 2.5 eV on Fe)", "starting_structure": "a calculated one from the Materials Project"}, "values": {"magnetic_order": "antiferromagnetic", "kind_of_order_is_decided_in_this_method": true, "net_moment_μB_per_formula_unit": 0.0, "site_moments_μB": {"Fe": [3.33, -3.33], "O3": [0.04, -0.04]}, "with_spin_orbit": {"sizes_of_spin_moments_μB": {"Fe": 3.33}}, "without_it_on_the_same_k_points": {"sizes_of_spin_moments_μB": {"Fe": 3.33}}, "list_of_orders": [{"order": "the ground state's order (spins opposed in all of the Fe–Fe pairs at 5.58 Å, all at 8.42 Å and half at 8.84 Å)", "energy_meV_per_magnetic_atom": -1.2}, {"order": "spins opposed in all of the Fe–Fe pairs at 5.58 Å, none at 8.42 Å and half at 8.84 Å", "energy_meV_per_magnetic_atom": -1.2}, {"order": "spins opposed in none of the Fe–Fe pairs at 5.58 Å, all at 8.42 Å and none at 8.84 Å", "energy_meV_per_magnetic_atom": -0.1}, {"order": "spins opposed in none of the Fe–Fe pairs at 5.58 Å, none at 8.42 Å and all at 8.84 Å", "energy_meV_per_magnetic_atom": -0.1}, {"order": "parallel spins", "energy_meV_per_magnetic_atom": 0}]}, "ground_state": {"method": "r²SCAN+U", "program": "dft", "energy_above_hull_meV_per_atom": 67}, "notes_on_the_results": {"notes": ["By their coarse meshes of k-points, the list's energies can be several meV off.", "The crystal's relaxation moved far from the starting structure.", "Spins are opposed in all of the Fe–Fe pairs at 5.58 Å.", "This is the lowest state found from nine collinear starts. The list's distances and energies, per Fe, are from rougher runs with fewer k-points, on the structure relaxed from parallel spins. With the full k-points, and relaxed only where that promised a gain, this state lies 1.2 meV per Fe below parallel spins. Relaxing this order promised next to no gain, so its structure is the one to which the parallel start relaxed. The list leaves out further states, from −0.1 up.", "The electrons with a U may settle in several states, and this is the lowest that a search found in this cell.", "The ground state's band edges weren't searched for again with spin–orbit coupling, so its gap with that may be too wide."]}}